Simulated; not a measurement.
{"material": "amorphous Si₈₀B₂₀ oxynitride with 80% N", "nominal_atomic_percent": {"B": 8.48, "N": 46.06, "O": 11.52, "Si": 33.94}, "how_its_cells_were_made": "The learned potential PET-MAD-S 1.6 cooled 6 melts of about 99 atoms (starting temperature 3800 to 4300 K) at 110 to 120 K/ps, with its pressure corrected to DFT's, to 45% of their starting temperature, and then to 300 K in a few ps. VASP, in r²SCAN+rVV10 without spin, then relaxed each glass's atoms and volume at 0 K. Springs kept the hot anions from pairing. So fast a quench leaves more disorder than a real glass has, and the composition may really crystallise or unmix.", "cell": "Number 1 of 6. One cell's values scatter about the glass's.", "atoms_in_the_cell": {"B": 8, "N": 46, "O": 11, "Si": 34}, "structure": {"method": "A learned potential's quench, last relaxed in r²SCAN+rVV10 by our DFT code.", "cubic_cell_side_angstrom": 10.379, "positions_angstrom": {"B": [[9.23, 5.72, 6.38], [8.75, 4.1, 3.66], [2.24, 4.08, 0.47], [8.87, 5.42, 9.25], [1.14, 1.74, 10.19], [7.21, 5.88, 6.47], [0.44, 6.71, 5.28], [9.86, 8.61, 4.33]], "N": [[5.47, 0.85, 0.63], [2.2, 2.77, 10.15], [9.97, 9.14, 5.69], [5.06, 9.14, 2.56], [4.31, 6.79, 6.64], [4.83, 9.32, 7.87], [3.62, 4.45, 0.8], [4.78, 4.94, 3.3], [8.23, 2.86, 4.25], [10.06, 9.12, 8.3], [6.11, 8.85, 5.21], [6.23, 8.48, 10.34], [1.23, 3.53, 7.75], [9.59, 6.68, 1.52], [1.21, 0.33, 9.69], [9.37, 9.84, 0.54], [3.8, 4.44, 8.43], [4.85, 0.63, 6.18], [5.63, 3.31, 5.23], [6.0, 3.51, 9.7], [9.84, 1.46, 7.67], [1.16, 7.85, 10.37], [8.38, 1.14, 1.95], [5.05, 6.48, 9.28], [6.51, 3.09, 2.02], [7.65, 9.9, 7.19], [6.39, 5.07, 7.46], [3.94, 7.44, 4.36], [0.21, 5.46, 6.01], [8.73, 4.09, 8.69], [8.47, 6.86, 6.88], [2.81, 4.84, 5.4], [2.35, 9.2, 2.26], [3.78, 9.04, 10.35], [1.6, 7.52, 5.64], [2.03, 10.06, 7.16], [7.31, 2.42, 7.15], [9.87, 7.15, 4.27], [5.85, 5.77, 1.24], [10.11, 9.5, 3.21], [6.3, 0.92, 3.91], [10.18, 2.3, 10.25], [7.85, 5.17, 3.22], [3.27, 7.03, 1.79], [3.58, 2.35, 4.28], [1.92, 0.01, 4.62]], "O": [[10.1, 5.98, 9.31], [1.09, 2.77, 5.18], [7.76, 6.1, 9.72], [1.34, 1.45, 2.77], [7.84, 1.29, 9.46], [10.03, 4.55, 3.46], [7.62, 9.08, 2.88], [6.5, 6.29, 5.33], [3.42, 1.7, 8.07], [8.19, 4.77, 5.98], [1.28, 5.0, 0.69]], "Si": [[8.86, 9.85, 2.16], [5.06, 1.69, 4.88], [3.01, 6.59, 5.54], [7.37, 1.97, 3.03], [5.2, 9.63, 0.89], [3.67, 0.24, 7.39], [10.1, 2.98, 8.58], [6.39, 4.75, 2.53], [1.98, 1.73, 4.29], [4.7, 4.69, 9.91], [8.95, 1.15, 0.31], [1.36, 9.27, 5.79], [5.33, 7.37, 5.34], [6.48, 6.79, 0.0], [6.28, 9.6, 3.66], [7.31, 3.29, 5.65], [4.81, 5.63, 7.72], [0.64, 0.2, 8.05], [0.22, 9.22, 9.94], [5.95, 2.36, 0.59], [3.65, 8.27, 2.94], [6.0, 9.79, 6.64], [2.72, 3.09, 8.53], [2.54, 8.27, 0.82], [0.34, 6.35, 0.4], [7.06, 3.71, 8.33], [9.36, 6.06, 2.98], [4.18, 5.66, 1.87], [8.16, 1.06, 7.81], [1.28, 10.19, 3.05], [4.85, 8.32, 9.26], [4.14, 3.98, 4.56], [8.98, 8.62, 7.04], [1.31, 4.12, 6.08]]}}, "density": {"method": "The volume that VASP's r²SCAN+rVV10 gave after the learned potential's quench.", "known_error": "It was 4% from the measured density (root mean square) in 45 oxide glasses and dense films.", "g_per_cm3": 2.76}, "thermal_conductivity": {"method": "Calculated by the harmonic theory of Allen and Feldman, in r²SCAN+rVV10 without spin, by our plane-wave PAW DFT code. That relaxed the cell's atoms again at its volume, to 0.003 eV/Å, and found its force constants by perturbation theory, at 500 eV and Γ. They were interpolated to 4×4×4 wavevectors, with the long-ranged forces of the Born charges. A mode's diffusivity sums its couplings to the others by the heat flux, and we gave that sum's delta function a Gaussian's standard deviation of 2 meV, which is four spacings of the lower half of the modes. The modes have Bose–Einstein statistics, and the structure is frozen at every temperature. Anharmonicity, the long free paths of sound waves, any electrons' heat and a film's interfaces are left out.", "known_error": "It usually reads low, and it failed its check on films. For about 55 bulk oxide glasses at room temperature, it gave a median 0.8 of the measured value, and 0.65 to 1.1 for eight in ten. About a quarter of those were measured as diffusivities, which we multiplied by our own heat capacities. For 19 oxide and nitride films the median was 0.8 too, but that range was 0.5 to 1.6, and it predicted the changes between one laboratory's films no better than assuming none. In–Zn and In–Ga–Zn oxides read 0.45 to 0.75, and no oxide of Hf or Zr could be checked. Other temperatures are nearly unchecked, and the cold values can be much lower still, as Si₃N₄'s was at 100 K.", "cautions": ["Some of these results are doubtful; see the notes after them."], "at_300_k_w_per_m_k": 1.31, "along_x_y_and_z_at_300_k_w_per_m_k": [1.27, 1.43, 1.22], "by_temperature_w_per_m_k": {"100 K": 0.48, "150 K": 0.772, "200 K": 1.0, "250 K": 1.17, "300 K": 1.31, "400 K": 1.49, "500 K": 1.6, "600 K": 1.68}, "notes_on_the_results": {"cautions": ["In this cell, halving or doubling the Gaussian changes the value at 100 K by 13%."]}}, "dielectric_response": {"method": "Perturbation theory in r²SCAN+rVV10 by our DFT code, on a shifted 2×2×2 mesh, with the ions' part from the harmonic modes at Γ. One soft mode can dominate that part in a cell.", "known_error": "These weren't themselves checked against measurements. In 356 oxide cells both constants were a median 2% above those of a method in VASP, whose static constant erred by about 25% against measured oxides. That one was 1.6 to 1.8 times too high for five of nine films with much La or Zr, and only 0.4 to 0.6 of the four highest measured constants, those of Nb₂O₅, SrTa₂O₆, LaLuO₃ and a bismuth borate.", "electronic_dielectric_constant": 3.61, "static_dielectric_constant": 7.16, "mean_born_charges_e": {"B": 2.21, "N": -2.32, "O": -1.93, "Si": 3.25}}, "run_times": ["r²SCAN+rVV10 relaxation, perturbation theory with a field and Allen–Feldman sums in our DFT code (99 atoms): 302 s on 16 vCPUs (AMD EPYC)."]}